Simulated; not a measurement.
{"series": "Binding of L, with a charge of −2, to give Co(III) with 2 × L, at a net charge of −1", "what_changes": "the ligand L", "about": "These values are gathered from the members' own records, and the series may have further members that aren't given here. A pair of members is compared in the methods that have both. The methods disagree on it if two put it in opposite orders, each by more than any stated margin, and it's otherwise too close to tell if one is within that margin. Signs are counted likewise. A percentage is null where the mean size is within the margin. Agreement between methods doesn't show that they're right.", "quantities": [{"quantity": "log₁₀ K of binding, with 12 outer waters", "methods_and_checks": ["Single points in def2-TZVPD and SMD water, with any CCSD(T) in a local approximation (DLPNO) and near its basis limit, on B3LYP-D4's structures and vibrations of the lowest forms that a learned potential proposed, at 25 °C. Any CCSD(T) has ωB97M-V's outer waters. All methods share their arrangements, which scatter by about 6 kJ/mol a solute, so small differences between members may be chance. Against 553 binding constants that were measured, or follow from measured constants, ωB97M-V's values with 12 outer waters were 2.5 powers of ten off on average (50% of their mean size), with a mean error of +1.8. The other methods' average misses were: PBE0-D3(BJ) 3.3, r²SCAN-D4 2.9, CCSD(T) 2.5 (on 131). Between like-charged cases that differ only in the ion or the ligand, the 2741 changes were off by 67% of their measured mean size, and 92% of the 1754 of a power of ten or more had the right sign. Within one oxidation state, the 2708 changes were off by 67% of their measured mean size, and 92% of the 1736 of a power of ten or more had the right sign. The check of ωB97M-V, whose marks were 2 powers of ten, 50% and 85%, was missed."], "members": [{"member": "malonate, as C₃H₂O₄²⁻", "note": "[Co(C₃H₂O₄)(H₂O)₄]⁺ + C₃H₂O₄²⁻ ⇌ [Co(C₃H₂O₄)₂(H₂O)₂]⁻ + 2 H₂O. Its record lists a doubt.", "ωB97M-V": 7.2, "PBE0-D3(BJ)": 7.7, "r²SCAN-D4": 7.4}, {"member": "oxalate, as C₂O₄²⁻", "note": "[Co(C₂O₄)(H₂O)₄]⁺ + C₂O₄²⁻ ⇌ [Co(C₂O₄)₂(H₂O)₂]⁻ + 2 H₂O. Its record lists a doubt.", "ωB97M-V": 11.6, "PBE0-D3(BJ)": 14.2, "r²SCAN-D4": 13.2, "CCSD(T)": 10.3}, {"member": "sulfate, as SO₄²⁻", "note": "[Co(SO₄)(H₂O)₅]⁺ + SO₄²⁻ ⇌ [Co(SO₄)₂(H₂O)₄]⁻ + H₂O.", "ωB97M-V": 3.9, "PBE0-D3(BJ)": 5.5, "r²SCAN-D4": 5.0}], "agreement": {"margin": 0.5, "all methods": {"on_each_member's_sign": {"agree": 3, "disagree": 0}, "on_each_pair's_order": {"agree": 3, "disagree": 0}}, "PBE0-D3(BJ) against ωB97M-V": {"on_each_member's_sign": {"agree": 3, "disagree": 0}, "on_each_pair's_order": {"agree": 3, "disagree": 0}, "mean_difference": 1.57, "mean_absolute_difference_as_percent_of_the_mean_size": 20.7, "mean_absolute_difference_in_changes_between_members_as_percent_of_their_mean_size": 27.3}, "r²SCAN-D4 against ωB97M-V": {"on_each_member's_sign": {"agree": 3, "disagree": 0}, "on_each_pair's_order": {"agree": 3, "disagree": 0}, "mean_difference": 0.967, "mean_absolute_difference_as_percent_of_the_mean_size": 12.8, "mean_absolute_difference_in_changes_between_members_as_percent_of_their_mean_size": 18.2}}}, {"quantity": "log₁₀ K of binding, with no outer waters", "methods_and_checks": ["Single points in def2-TZVPD and SMD water, with any CCSD(T) in a local approximation (DLPNO) and near its basis limit, on B3LYP-D4's structures and vibrations of the lowest forms that a learned potential proposed, at 25 °C. Each species' form was chosen by ωB97M-V, allowing for outer waters, and so needn't be its lowest without them, or in another method. Against 553 binding constants that were measured, or follow from measured constants, ωB97M-V's values with no outer waters were 9.3 powers of ten off on average (185% of their mean size), with a mean error of +9.3. The other methods' average misses were: PBE0-D3(BJ) 10.0, r²SCAN-D4 10.1, LC-ωPBE-D3(BJ) 10.4, CCSD(T) 9.1 (on 188). Between like-charged cases that differ only in the ion or the ligand, the 2741 changes were off by 121% of their measured mean size, and 93% of the 1754 of a power of ten or more had the right sign. Within one oxidation state, the 2708 changes were off by 120% of their measured mean size, and 93% of the 1736 of a power of ten or more had the right sign. The check of ωB97M-V, whose marks were 2 powers of ten, 50% and 85%, was missed."], "members": [{"member": "malonate, as C₃H₂O₄²⁻", "note": "[Co(C₃H₂O₄)(H₂O)₄]⁺ + C₃H₂O₄²⁻ ⇌ [Co(C₃H₂O₄)₂(H₂O)₂]⁻ + 2 H₂O. Its record lists a doubt.", "ωB97M-V": 21.9, "PBE0-D3(BJ)": 21.9, "r²SCAN-D4": 22.9, "LC-ωPBE-D3(BJ)": 22.3}, {"member": "oxalate, as C₂O₄²⁻", "note": "[Co(C₂O₄)(H₂O)₄]⁺ + C₂O₄²⁻ ⇌ [Co(C₂O₄)₂(H₂O)₂]⁻ + 2 H₂O. Its record lists a doubt.", "ωB97M-V": 23.1, "PBE0-D3(BJ)": 23.2, "r²SCAN-D4": 24.2, "LC-ωPBE-D3(BJ)": 23.6, "CCSD(T)": 21.8}, {"member": "sulfate, as SO₄²⁻", "note": "[Co(SO₄)(H₂O)₅]⁺ + SO₄²⁻ ⇌ [Co(SO₄)₂(H₂O)₄]⁻ + H₂O.", "ωB97M-V": 15.3, "PBE0-D3(BJ)": 16.4, "r²SCAN-D4": 17.3, "LC-ωPBE-D3(BJ)": 15.4}], "agreement": {"margin": 0.5, "all methods": {"on_each_member's_sign": {"agree": 3, "disagree": 0}, "on_each_pair's_order": {"agree": 3, "disagree": 0}}, "PBE0-D3(BJ) against ωB97M-V": {"on_each_member's_sign": {"agree": 3, "disagree": 0}, "on_each_pair's_order": {"agree": 3, "disagree": 0}, "mean_difference": 0.4, "mean_absolute_difference_as_percent_of_the_mean_size": 2.0, "mean_absolute_difference_in_changes_between_members_as_percent_of_their_mean_size": 14.1}, "r²SCAN-D4 against ωB97M-V": {"on_each_member's_sign": {"agree": 3, "disagree": 0}, "on_each_pair's_order": {"agree": 3, "disagree": 0}, "mean_difference": 1.37, "mean_absolute_difference_as_percent_of_the_mean_size": 6.8, "mean_absolute_difference_in_changes_between_members_as_percent_of_their_mean_size": 12.8}, "LC-ωPBE-D3(BJ) against ωB97M-V": {"on_each_member's_sign": {"agree": 3, "disagree": 0}, "on_each_pair's_order": {"agree": 3, "disagree": 0}, "mean_difference": 0.333, "mean_absolute_difference_as_percent_of_the_mean_size": 1.7, "mean_absolute_difference_in_changes_between_members_as_percent_of_their_mean_size": 5.1}}}, {"quantity": "the product's shortest bond from the centre to that ligand, in Å", "methods_and_checks": ["B3LYP-D4 in C-PCM water, with no outer waters. Each species' form was chosen by ωB97M-V, allowing for outer waters, and so needn't be its lowest without them, or in another method."], "members": [{"member": "malonate, as C₃H₂O₄²⁻", "note": "In [Co(C₃H₂O₄)₂(H₂O)₂]⁻.", "B3LYP-D4": 1.869}, {"member": "oxalate, as C₂O₄²⁻", "note": "In [Co(C₂O₄)₂(H₂O)₂]⁻.", "B3LYP-D4": 1.88}, {"member": "sulfate, as SO₄²⁻", "note": "In [Co(SO₄)₂(H₂O)₄]⁻.", "B3LYP-D4": 1.914}]}]}